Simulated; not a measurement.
{"formula": "W5NiIr4", "space_group": "P4/mmm", "property": "Mössbauer parameters", "of": {"nucleus": "193Ir"}, "method": {"name": "r²SCAN", "program": "dft", "known_error": "These runs use's own PAW data, which differ from the ground state's."}, "notes": ["Spin–orbit coupling is left out, which can move the gradients at and beside W and Ir. In our tests it moved some heavy elements' by next to nothing, and Bi's in Bi₂Se₃ by over half."], "values": {"sites": {"Ir1": {"isomer_shift_mm_per_s": 0.79, "quadrupole_splitting_mm_per_s": -0.69, "Vzz_1e21_V_per_m2": -4.45, "asymmetry": 0, "Vzz_axis": "along c"}, "Ir2": {"isomer_shift_mm_per_s": 0.78, "quadrupole_splitting_mm_per_s": -0.68, "Vzz_1e21_V_per_m2": -4.4, "asymmetry": 0, "Vzz_axis": "along c"}}, "mean_isomer_shift_mm_per_s": 0.79}, "structure": {"cell": {"a": 2.746, "c": 19.291}, "sites": [["W", "1a", 0, 0, 0], ["W", "2g", 0, 0, 0.2033], ["W", "2g", 0, 0, 0.4065], ["Ni", "1d", 0.5, 0.5, 0.5], ["Ir", "2h", 0.5, 0.5, 0.1017], ["Ir", "2h", 0.5, 0.5, 0.3049]], "relaxed_in": "r²SCAN", "starting_structure": "a calculated one from the Alexandria database"}, "ground_state": {"method": "r²SCAN", "program": "dft", "energy_above_hull_meV_per_atom": 59, "magnetic_order": "none"}, "notes_on_the_results": {"notes": ["The parameters are for atoms at rest. Velocities are for the γ ray of 73 keV. The splitting has the sign of eQVzz, for the ground level's tabulated quadrupole moment Q of +751 mb (Stone, IAEA, INDC(NDS)-0833, 2021). A site's number counts its element's sites in the structure's order.", "By Löwdin's projections in the DFT code, Ir1's d orbitals hold 7.87 electrons, and dxy + dx²−y² − (dxz + dyz)/2 − dz² is +0.03, with z along the axis of Vzz; Ir2's d orbitals hold 7.87 electrons, and dxy + dx²−y² − (dxz + dyz)/2 − dz² is +0.03, with z along the axis of Vzz. These counts move charge from anions to cations, so they compare only between sites with like neighbours, and to about 0.03 electron. A positive imbalance makes Vzz more positive, but uneven p orbitals, which aren't counted, often outweigh it.", "The isomer shift is against Ir metal, from the density at the nucleus by a straight line that is fitted to the measured shifts of 7 sites. So few sites make the known error itself unsure, and five of them are complex ions, which we calculated in salts of our own choice."]}, "run_times": {"this_property": ["r²SCAN single point with electric field gradients (10 atoms, 2,646 k-points): 2.6 min on 4 vCPUs (Intel Xeon).", "r²SCAN single point with electric field gradients on a coarser k-mesh as a check (10 atoms, 1,296 k-points): 41 s on 4 vCPUs (Intel Xeon).", "r²SCAN single point (10 atoms, 784 k-points): 56 s on 4 vCPUs (Intel Xeon).", "Together these used 17 vCPU-minutes."]}}